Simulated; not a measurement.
{"formula": "Sr2Ru2CP2", "space_group": "C2/m", "property": "relaxed structure and formation energy", "method": {"name": "r²SCAN", "program": "dft", "known_error": "On compounds other than oxides and halides in our tests, it missed measured formation enthalpies by 0.06 eV per atom and volumes by 1.6% on average. Its competing phases and elements may have used any of our builds. Put on one zero, their energies agreed within 0.13 meV per atom in nine of ten, but about one magnetic run in fifty ended in another state."}, "notes": ["A learned potential took the relaxation's first steps, and DFT finished it. No distortion of lower symmetry was looked for, except any that an order of spins or orbitals brings, so the crystal may be unstable against one.", "The hull is built from a list of measured and predicted phases of these elements, in the same method. Most of those were relaxed by a learned potential and then loosely by DFT, which in a few left the potential's cell as it was.", "In our tests the cohesive energies of 22 transition metals missed by 0.4 eV per atom on average, and a compound carries its elements' errors in proportion.", "The states at the Fermi level are averaged over about 0.1 eV.", "Our list of phases has no other structure of this formula, so none was compared."], "values": {"formation_energy_eV_per_atom": -0.806, "energy_above_hull_meV_per_atom": 30, "cohesive_energy_eV_per_atom": 5.17, "band_gap_eV": 0.0, "states_at_fermi_level_per_eV_per_atom": 0.53, "unenhanced_sommerfeld_coefficient_mJ_per_K2_per_mol_of_atoms": 1.26, "density_g_per_cm3": 5.64, "volume_Å3_per_atom": 18.98, "magnetic_order": "none", "dimensions_of_bonding": 3, "is_polar": false, "nearest_neighbours_Å": {"Ru–C": 1.87, "Ru–P": 2.34, "Sr–C": 2.81}, "neighbours": {"Sr": "2 C at 2.81 Å, 5 P (1 at 3.04, 2 at 3.23 and 2 at 3.30 Å) and 2 Ru at 3.30 Å [1 more P at 3.88 Å]", "Ru": "1 C at 1.87 Å, 3 P (1 at 2.34 and 2 at 2.35 Å) and 2 Ru at 2.92 Å [RuCP₃ tetrahedron, angles 103 to 116°]", "C": "2 Ru at 1.87 Å (180° apart) and 4 Sr at 2.81 Å", "P": "3 Ru (1 at 2.34 and 2 at 2.35 Å) and 5 Sr (1 at 3.04, 2 at 3.23 and 2 at 3.30 Å)"}, "shortest_distances_of_other_pairs_Å": {"Sr–Sr": 3.55}, "lowest_mixture_of_other_formulas": [{"formula": "SrRu2P2", "space_group": "I4/mmm", "share_of_atoms": 0.387, "formation_energy_eV_per_atom": -1.045, "structure_is_from": "the Materials Project"}, {"formula": "Sr3P2", "space_group": "I-42d", "share_of_atoms": 0.268, "formation_energy_eV_per_atom": -1.259, "structure_is_from": "the Materials Project"}, {"formula": "Sr2C6P", "space_group": "P-3m1", "share_of_atoms": 0.214, "formation_energy_eV_per_atom": -0.444, "structure_is_from": "our own calculations"}, {"formula": "Ru", "share_of_atoms": 0.131}], "energy_above_that_mixture_meV_per_atom": 30}, "structure": {"cell": {"a": 11.229, "b": 3.987, "c": 7.14, "beta": 123.79}, "sites": [["Sr", "4i", 0.4376, 0, 0.6805], ["Ru", "4i", 0.1871, 0, 0.0698], ["C", "2a", 0, 0, 0], ["P", "4i", 0.1928, 0, 0.7466]], "relaxed_in": "r²SCAN", "before_relaxation": {"source": "a calculated one from the Alexandria database", "space_group": "C2/m", "cell": {"a": 11.288, "b": 4.011, "c": 7.17, "beta": 123.93}, "sites": [["Sr", "4i", 0.4374, 0, 0.6823], ["Ru", "4i", 0.1882, 0, 0.0715], ["C", "2a", 0, 0, 0], ["P", "4i", 0.1906, 0, 0.744]]}}, "notes_on_the_results": {"notes": ["Through its 2 C and 5 P, Sr shares faces with 3 Sr, edges with 5 Sr and 6 Ru, and corners with 6 Sr and 7 Ru. Through its 1 C and 3 P, Ru shares edges with 6 Sr and 2 Ru, and corners with 7 Sr and 3 Ru (Ru–C/P–Ru 116 to 180°).", "The formation energy is relative to fcc Sr (ferromagnetic in r²SCAN, unlike the real metal; the moments lower that metal by about 8 meV per Sr atom), hcp Ru, graphite and black P (measured enthalpies usually start from red P or else from white P, which lies higher).", "No lower state came from starting with parallel or opposed spins."]}, "run_times": {"relaxation_and_ground_state": ["The learned potential PET-MAD, first guess at the structure, which DFT may not use (7 atoms): 17 s on 4 vCPUs (AMD EPYC).", "r²SCAN single point, 7 runs (7 atoms): from 8 s (240 k-points, light settings) to 22 s (240 k-points, spin-polarised, light settings) on 4 vCPUs (AMD EPYC), summing to 89 s.", "r²SCAN single point, 5 runs: from 5 s to 13 s (both of those: 14 atoms, 120 k-points, spin-polarised, light settings) on 16 vCPUs (AMD EPYC), summing to 46 s.", "r²SCAN relaxation (7 atoms, 288 k-points, 5 steps): 9 s on 16 vCPUs (AMD EPYC).", "r²SCAN single point with band energies (7 atoms, 360 k-points, bands at 482 k-points): 10 s on 16 vCPUs (AMD EPYC).", "Together these used 24 vCPU-minutes."]}}